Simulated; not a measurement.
{"formula": "Mn2CrS6", "space_group": "C2/m", "property": "relaxed structure and formation energy", "method": {"name": "r²SCAN+rVV10", "program": "dft", "known_error": "On layered crystals in our tests, it missed measured formation enthalpies by 0.08 eV per atom and volumes by 1.9% on average. Its competing phases and elements may have used one too. Put on one zero, their energies agreed within 0.13 meV per atom in nine of ten, but about one magnetic run in fifty ended in another state."}, "notes": ["A learned potential took the relaxation's first steps, and DFT finished it. No distortion of lower symmetry was looked for, except any that an order of spins or orbitals brings, so the crystal may be unstable against one.", "The hull is built from a list of measured and predicted phases of these elements, in the same method. Most of those were relaxed by a learned potential and then loosely by DFT, which in a few left the potential's cell as it was.", "In our tests the cohesive energies of 22 transition metals missed by 0.4 eV per atom on average, and a compound carries its elements' errors in proportion.", "The states at the Fermi level are averaged over about 0.1 eV.", "A label such as S1 counts that element's sites, in the structure's order.", "Our list of phases has no other structure of this formula, so none was compared.", "Without a U, r²SCAN+rVV10 can turn an insulating sulfide or selenide with moments into a metal, as r²SCAN did GaV₄S₈ in our tests, though most such metals had no gap in HSE06 either.", "r²SCAN+rVV10 can give a metal moments that are too large, or that the real one lacks, and can choose the wrong order."], "values": {"formation_energy_eV_per_atom": -0.785, "energy_above_hull_meV_per_atom": 48, "cohesive_energy_eV_per_atom": 4.02, "band_gap_eV": 0.0, "states_at_fermi_level_per_eV_per_atom": 0.29, "unenhanced_sommerfeld_coefficient_mJ_per_K2_per_mol_of_atoms": 0.69, "density_g_per_cm3": 3.58, "volume_Å3_per_atom": 18.27, "magnetic_order": "ferromagnetic", "kind_of_order_is_decided_in_this_method": true, "net_moment_μB_per_formula_unit": 8.07, "dimensions_of_bonding": 2, "is_polar": false, "nearest_neighbours_Å": {"Mn–S": 2.32, "Cr–S": 2.37}, "neighbours": {"Mn": "6 S (1 at 2.32, 4 at 2.33 and 1 at 2.35 Å) [MnS₆ octahedron]", "Cr": "6 S at 2.37 Å [CrS₆ octahedron]", "S1": "2 Mn at 2.33 Å and 1 Cr at 2.37 Å", "S2": "3 Mn (2 at 2.33 and 1 at 2.35 Å)", "S3": "1 Mn at 2.32 Å and 2 Cr at 2.37 Å"}, "shortest_distances_of_other_pairs_Å": {"Mn–Mn": 3.34, "Cr–Cr": 3.34, "Mn–Cr": 3.35}, "lowest_mixture_of_other_formulas": [{"formula": "MnS2", "space_group": "P-3m1", "share_of_atoms": 0.5, "formation_energy_eV_per_atom": -0.8, "structure_is_by_analogy": true}, {"formula": "MnCr2S4", "space_group": "Fd-3m", "share_of_atoms": 0.389, "formation_energy_eV_per_atom": -1.112, "structure_is_from": "the Materials Project"}, {"formula": "S", "share_of_atoms": 0.111}], "energy_above_that_mixture_meV_per_atom": 48}, "structure": {"cell": {"a": 14.836, "b": 3.344, "c": 6.859, "beta": 104.89}, "sites": [["Mn", "4i", 0.3339, 0, 0.6666], ["Cr", "2a", 0, 0, 0], ["S", "4i", 0.1653, 0, 0.096], ["S", "4i", 0.1698, 0, 0.5728], ["S", "4i", 0.4956, 0, 0.7538]], "relaxed_in": "r²SCAN+rVV10", "before_relaxation": {"source": "a calculated one from the Alexandria database", "space_group": "C2/m", "cell": {"a": 15.835, "b": 3.322, "c": 7.387, "beta": 111.14}, "sites": [["Mn", "4i", 0.3332, 0, 0.6669], ["Cr", "2a", 0, 0, 0], ["S", "4i", 0.1603, 0, 0.1061], ["S", "4i", 0.1744, 0, 0.5607], ["S", "4i", 0.4902, 0, 0.766]]}}, "notes_on_the_results": {"notes": ["Through its 6 S, Mn shares edges with 4 Mn and 2 Cr. Through its 6 S, Cr shares edges with 4 Mn and 2 Cr.", "The strongest bonds, judged by their lengths, form layers, and the shortest contact between those is S–S at 3.52 Å.", "The formation energy is relative to antiferromagnetic δ-Mn (lower in r²SCAN+rVV10 than its usual form), antiferromagnetic bcc Cr and orthorhombic S₈.", "Its electrons could fill whole bands, but these overlap the next by at least 0.90 eV."]}, "run_times": {"relaxation_and_ground_state": ["The learned potential PET-OMat, first guess at the structure, which DFT may not use (9 atoms): 11 s on 4 vCPUs (AMD EPYC).", "r²SCAN+rVV10 single point (9 atoms, 60 k-points, spin-polarised): 13 s on 4 vCPUs (AMD EPYC).", "r²SCAN+rVV10 single point, 21 runs (spin-polarised, light settings): from 9 s (9 atoms, 288 k-points) to 44 s (36 atoms, 72 k-points) on 16 vCPUs, summing to 5.2 min.", "r²SCAN+rVV10 relaxation, 10 runs (spin-polarised): from 21 s (9 atoms, 270 k-points, 6 steps) to 2.2 min (36 atoms, 72 k-points, 10 steps) on 16 vCPUs (AMD EPYC), summing to 8.8 min.", "r²SCAN+rVV10 single point with band energies, 2 runs (9 atoms, 640 k-points, spin-polarised): 17 s (bands at 21 k-points) and 24 s (bands at 348 k-points) on 16 vCPUs (AMD EPYC).", "Together these used 3.9 vCPU-hours."]}}